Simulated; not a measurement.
{"formula": "Sc2Fe2Ga", "space_group": "Immm", "property": "electric field gradients and quadrupole couplings", "method": {"name": "r²SCAN", "program": "dft", "known_error": "In our tests on 74 crystals, none a known magnet or with a U, 83 quadrupole couplings lay typically 10% from the measured ones, but small ones can be far off, and in four salts with nearly degenerate d orbitals Fe's Mössbauer splittings were mostly 1.6 to 3 times too large."}, "notes": ["The gradients are for atoms at rest. Vzz is the tensor's principal value of largest size. A coupling is the size of eQVzz/h, for the isotope's tabulated quadrupole moment Q (Stone, IAEA, INDC(NDS)-0833, 2021).", "The gradients are those of the magnetic state, whose order, uneven filling of the orbitals or slight distortion can give a site a gradient or an asymmetry that the structure's symmetry forbids. Where it makes a site's atoms differ, the largest is given. An NQR line leaves out the hyperfine field of that order, which would split it.", "The remaining notes are on the crystal's structure and ground state.", "r²SCAN puts the magnetic metals Cr, Fe and Co too low in energy beside many of their compounds, so one that has been made can seem unstable, most of all where that element is among its competing phases.", "r²SCAN can give a metal moments that are too large, or that the real one lacks, and can choose the wrong order."], "caution": "Some of these results are doubtful; see the notes after them.", "structure": {"cell": {"a": 4.157, "b": 5.084, "c": 7.907}, "sites": [["Sc", "4i", 0, 0, 0.3059], ["Fe", "4g", 0, 0.2662, 0], ["Ga", "2b", 0, 0.5, 0.5]], "relaxed_in": "r²SCAN", "starting_structure": "a calculated one from the Alexandria database"}, "values": {"sites": {"Sc": {"Vzz_1e21_V_per_m2": 2.32, "asymmetry": 0.47, "isotope": "45Sc", "quadrupole_coupling_size_MHz": 12.3, "highest_NQR_line_MHz": 2.58}, "Fe": {"Vzz_1e21_V_per_m2": 7.07, "asymmetry": 0.6}, "Ga": {"Vzz_1e21_V_per_m2": 12.3, "asymmetry": 0.36, "Vzz_axis": "along c", "isotope": "69Ga", "quadrupole_coupling_size_MHz": 50.7, "highest_NQR_line_MHz": 25.9}}}, "ground_state": {"method": "r²SCAN", "program": "dft", "energy_above_hull_meV_per_atom": 180, "magnetic_order": "antiferromagnetic"}, "notes_on_the_results": {"notes": ["By Löwdin's projections, Ga's p orbital along the axis of Vzz holds 0.88 electrons, and the two across it 1.02 each on average. These counts move charge from anions to cations, so they compare only between sites with like neighbours, and to about 0.03 electron. In our tests an imbalance of under 0.2 electron followed the gradient poorly.", "At Sc and Fe, a coarser mesh of k-points may change the gradient by up to a quarter, or by 0.04 × 10²¹ V/m² where it is small."]}, "run_times": {"this_property": ["r²SCAN single point with electric field gradients, 2 runs (10 atoms, spin-polarised): 37 s (1,144 k-points) and 58 s (2,352 k-points) on 16 vCPUs (AMD EPYC).", "r²SCAN single point (10 atoms, 540 k-points, spin-polarised): 28 s on 16 vCPUs (AMD EPYC).", "Together these used 33 vCPU-minutes."]}}